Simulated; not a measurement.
{"formula": "KMgF3", "space_group": "Pm-3m", "property": "permittivity and refractive index", "units": {}, "notes": ["The starting structure is a measured one from the Crystallography Open Database, with 5 atoms in the primitive cell.", "A method without structure_from relaxed the crystal itself. Its time sums all of its runs on this crystal, with any search of magnetic orders. A method with structure_from starts from that ground state, whose runs its time leaves out, and so does one with relaxed_again_from, which then relaxes the crystal by its own method. Runs on elements and free atoms, which many crystals share, are mostly left out too. Machines differ, so like runs' times can differ severalfold. K-points are counted before symmetry."], "calculated": {"the local density approximation": [{"method": "LDA", "program": "our DFT code", "structure_from": "LDA", "calculation": "the dielectric response", "qualified_as": {"refractive index": "of the electrons alone, at long wavelengths", "birefringence": "of the electrons alone, at long wavelengths; in size"}, "values": {"static permittivity": 6.63, "electronic permittivity": 2.16, "refractive index": 1.47, "birefringence": 0.0}, "vCPU_hours": 0.0078, "longest_run": "Our DFT code, LDA DFPT Γ-point phonons, permittivity and Born charges with their ground state (5 atoms, 128 k-points): 7 s on 4 vCPUs (AMD EPYC)"}], "GGAs": [{"method": "BLYP", "program": "our DFT code", "structure_from": "BLYP", "calculation": "the dielectric response", "qualified_as": {"refractive index": "of the electrons alone, at long wavelengths", "birefringence": "of the electrons alone, at long wavelengths; in size"}, "values": {"static permittivity": 7.43, "electronic permittivity": 2.04, "refractive index": 1.43, "birefringence": 0.0}, "vCPU_hours": 0.0089, "longest_run": "Our DFT code, BLYP DFPT Γ-point phonons, permittivity and Born charges with their ground state (5 atoms, 128 k-points): 8 s on 4 vCPUs (AMD EPYC)"}, {"method": "PBE", "program": "our DFT code", "structure_from": "PBE", "calculation": "the dielectric response", "qualified_as": {"refractive index": "of the electrons alone, at long wavelengths", "birefringence": "of the electrons alone, at long wavelengths; in size"}, "values": {"static permittivity": 7.25, "electronic permittivity": 2.07, "refractive index": 1.44, "birefringence": 0.0}, "vCPU_hours": 0.01, "longest_run": "Our DFT code, PBE DFPT Γ-point phonons, permittivity and Born charges with their ground state (5 atoms, 128 k-points): 9 s on 4 vCPUs (Intel Xeon)"}, {"method": "PBEsol", "program": "our DFT code", "structure_from": "PBEsol", "calculation": "the dielectric response", "qualified_as": {"refractive index": "of the electrons alone, at long wavelengths", "birefringence": "of the electrons alone, at long wavelengths; in size"}, "values": {"static permittivity": 7.06, "electronic permittivity": 2.12, "refractive index": 1.46, "birefringence": 0.0}, "vCPU_hours": 0.0089, "longest_run": "Our DFT code, PBEsol DFPT Γ-point phonons, permittivity and Born charges with their ground state (5 atoms, 128 k-points): 8 s on 4 vCPUs (AMD EPYC)"}, {"method": "PBEsol", "program": "our DFT code", "structure_from": "r²SCAN", "calculation": "the electrons' response", "qualified_as": {"electronic permittivity": "on the structure from r²SCAN", "refractive index": "on the structure from r²SCAN, of the electrons alone, at long wavelengths", "birefringence": "on the structure from r²SCAN, of the electrons alone, at long wavelengths; in size"}, "values": {"electronic permittivity": 2.12, "refractive index": 1.46, "birefringence": 0.0}, "vCPU_hours": 0.0044, "longest_run": "Our DFT code, PBEsol DFPT permittivity and Born charges with their ground state (5 atoms, 128 k-points): 3 s on 4 vCPUs (AMD EPYC)"}, {"method": "revPBE", "program": "our DFT code", "structure_from": "revPBE", "calculation": "the dielectric response", "qualified_as": {"refractive index": "of the electrons alone, at long wavelengths", "birefringence": "of the electrons alone, at long wavelengths; in size"}, "values": {"static permittivity": 7.79, "electronic permittivity": 2.03, "refractive index": 1.42, "birefringence": 0.0}, "vCPU_hours": 0.01, "longest_run": "Our DFT code, revPBE DFPT Γ-point phonons, permittivity and Born charges with their ground state (5 atoms, 128 k-points): 9 s on 4 vCPUs (AMD EPYC)"}, {"method": "RPBE", "program": "our DFT code", "structure_from": "RPBE", "calculation": "the dielectric response", "qualified_as": {"refractive index": "of the electrons alone, at long wavelengths", "birefringence": "of the electrons alone, at long wavelengths; in size"}, "values": {"static permittivity": 7.86, "electronic permittivity": 2.02, "refractive index": 1.42, "birefringence": 0.0}, "vCPU_hours": 0.01, "longest_run": "Our DFT code, RPBE DFPT Γ-point phonons, permittivity and Born charges with their ground state (5 atoms, 128 k-points): 9 s on 4 vCPUs (AMD EPYC)"}], "GGAs with dispersion forces": [{"method": "PBE+D3", "program": "our DFT code", "structure_from": "PBE+D3", "calculation": "the dielectric response", "qualified_as": {"refractive index": "of the electrons alone, at long wavelengths", "birefringence": "of the electrons alone, at long wavelengths; in size"}, "values": {"static permittivity": 6.73, "electronic permittivity": 2.08, "refractive index": 1.44, "birefringence": 0.0}, "vCPU_hours": 0.012, "longest_run": "Our DFT code, PBE+D3 DFPT Γ-point phonons, permittivity and Born charges with their ground state (5 atoms, 128 k-points): 11 s on 4 vCPUs (Intel Xeon)"}, {"method": "revPBE+D3", "program": "our DFT code", "structure_from": "revPBE+D3", "calculation": "the dielectric response", "qualified_as": {"refractive index": "of the electrons alone, at long wavelengths", "birefringence": "of the electrons alone, at long wavelengths; in size"}, "values": {"static permittivity": 6.7, "electronic permittivity": 2.05, "refractive index": 1.43, "birefringence": 0.0}, "vCPU_hours": 0.01, "longest_run": "Our DFT code, revPBE+D3 DFPT Γ-point phonons, permittivity and Born charges with their ground state (5 atoms, 128 k-points): 9 s on 4 vCPUs (AMD EPYC)"}], "meta-GGAs": [{"method": "r²SCAN", "program": "our DFT code", "structure_from": "r²SCAN", "calculation": "the dielectric response", "qualified_as": {"refractive index": "of the electrons alone, at long wavelengths", "birefringence": "of the electrons alone, at long wavelengths; in size"}, "values": {"static permittivity": 6.15, "electronic permittivity": 2.03, "refractive index": 1.42, "birefringence": 0.0}, "vCPU_hours": 0.02, "longest_run": "Our DFT code, r²SCAN DFPT Γ-point phonons, permittivity and Born charges with their ground state (5 atoms, 128 k-points): 18 s on 4 vCPUs (AMD EPYC)"}, {"method": "r²SCAN", "program": "VASP 6.6.1", "structure_from": "r²SCAN", "calculation": "the dielectric response", "qualified_as": {"refractive index": "of the electrons alone, at long wavelengths", "birefringence": "of the electrons alone, at long wavelengths; in size"}, "notes": ["VASP calculated the response to a field from finite fields, and the vibrations at Γ from displacements in r²SCAN, for the crystal as our DFT code relaxed it."], "values": {"static permittivity": 6.15, "electronic permittivity": 2.01, "refractive index": 1.42, "birefringence": 0.0}}, {"method": "r²SCAN", "program": "our DFT code", "structure_from": "r²SCAN+rVV10", "calculation": "the dielectric response", "qualified_as": {"refractive index": "of the electrons alone, at long wavelengths", "birefringence": "of the electrons alone, at long wavelengths; in size"}, "values": {"electronic permittivity": 2.03, "refractive index": 1.43, "birefringence": 0.0}, "vCPU_hours": 0.1, "longest_run": "Our DFT code, r²SCAN+rVV10 finite-difference Γ-point phonons with their ground state (5 atoms, 128 k-points): 87 s on 4 vCPUs (AMD EPYC)", "time_is_shared_with": ["r²SCAN+rVV10"]}, {"method": "r²SCAN", "program": "our DFT code", "structure_from": "r²SCAN+D4", "calculation": "the dielectric response", "qualified_as": {"refractive index": "of the electrons alone, at long wavelengths", "birefringence": "of the electrons alone, at long wavelengths; in size"}, "values": {"electronic permittivity": 2.03, "refractive index": 1.42, "birefringence": 0.0}, "vCPU_hours": 0.022, "longest_run": "Our DFT code, r²SCAN+D4 finite-difference Γ-point phonons with their ground state (5 atoms, 128 k-points): 15 s on 4 vCPUs (AMD EPYC)", "time_is_shared_with": ["r²SCAN+D4"]}, {"method": "r²SCAN with independent particles and r²SCAN's gap", "program": "our DFT code", "structure_from": "r²SCAN", "calculation": "an absorption spectrum", "values": {"electronic permittivity": 2.06}, "vCPU_hours": 0.0078, "longest_run": "Our DFT code, r²SCAN single point with independent-particle optics (5 atoms, 256 k-points, 19 empty bands): 5 s on 4 vCPUs (AMD EPYC)", "time_is_shared_with": ["r²SCAN with independent particles and r²SCAN's gap, at 589 nm", "r²SCAN with independent particles and r²SCAN's gap, at long wavelengths"]}, {"method": "r²SCAN with independent particles and r²SCAN's gap, at 589 nm", "program": "our DFT code", "structure_from": "r²SCAN", "calculation": "an absorption spectrum", "qualified_as": {"birefringence": "in size"}, "values": {"refractive index": 1.44, "birefringence": 0.0}, "vCPU_hours": 0.0078, "longest_run": "Our DFT code, r²SCAN single point with independent-particle optics (5 atoms, 256 k-points, 19 empty bands): 5 s on 4 vCPUs (AMD EPYC)", "time_is_shared_with": ["r²SCAN with independent particles and r²SCAN's gap", "r²SCAN with independent particles and r²SCAN's gap, at long wavelengths"]}, {"method": "r²SCAN with independent particles and r²SCAN's gap, at long wavelengths", "program": "our DFT code", "structure_from": "r²SCAN", "calculation": "an absorption spectrum", "qualified_as": {"birefringence": "in size"}, "values": {"refractive index": 1.44, "birefringence": 0.0}, "vCPU_hours": 0.0078, "longest_run": "Our DFT code, r²SCAN single point with independent-particle optics (5 atoms, 256 k-points, 19 empty bands): 5 s on 4 vCPUs (AMD EPYC)", "time_is_shared_with": ["r²SCAN with independent particles and r²SCAN's gap", "r²SCAN with independent particles and r²SCAN's gap, at 589 nm"]}, {"method": "r²SCAN+D3", "program": "our DFT code", "structure_from": "r²SCAN+D3", "calculation": "the dielectric response", "qualified_as": {"refractive index": "of the electrons alone, at long wavelengths", "birefringence": "of the electrons alone, at long wavelengths; in size"}, "values": {"static permittivity": 5.97, "electronic permittivity": 2.03, "refractive index": 1.43, "birefringence": 0.0}, "vCPU_hours": 0.022, "longest_run": "Our DFT code, r²SCAN+D3 DFPT Γ-point phonons, permittivity and Born charges with their ground state (5 atoms, 128 k-points): 20 s on 4 vCPUs (AMD EPYC)"}, {"method": "r²SCAN+D4", "program": "our DFT code", "structure_from": "r²SCAN+D4", "calculation": "the dielectric response", "values": {"static permittivity": 6.09}, "vCPU_hours": 0.022, "longest_run": "Our DFT code, r²SCAN+D4 finite-difference Γ-point phonons with their ground state (5 atoms, 128 k-points): 15 s on 4 vCPUs (AMD EPYC)", "time_is_shared_with": ["r²SCAN"]}, {"method": "r²SCAN+rVV10", "program": "our DFT code", "structure_from": "r²SCAN+rVV10", "calculation": "the dielectric response", "values": {"static permittivity": 5.95}, "vCPU_hours": 0.1, "longest_run": "Our DFT code, r²SCAN+rVV10 finite-difference Γ-point phonons with their ground state (5 atoms, 128 k-points): 87 s on 4 vCPUs (AMD EPYC)", "time_is_shared_with": ["r²SCAN"]}], "hybrid functionals": [{"method": "B3LYP", "program": "our DFT code", "structure_from": "B3LYP", "calculation": "the dielectric response", "qualified_as": {"refractive index": "of the electrons alone, at long wavelengths", "birefringence": "of the electrons alone, at long wavelengths; in size"}, "values": {"static permittivity": 6.78, "electronic permittivity": 1.98, "refractive index": 1.41, "birefringence": 0.0}, "vCPU_hours": 0.22, "longest_run": "Our DFT code, B3LYP DFPT Γ-point phonons with their ground state (5 atoms, 128 k-points): 41 s on 16 vCPUs (AMD EPYC)"}, {"method": "HSE06", "program": "our DFT code", "structure_from": "HSE06", "calculation": "the dielectric response", "qualified_as": {"refractive index": "of the electrons alone, at long wavelengths", "birefringence": "of the electrons alone, at long wavelengths; in size"}, "values": {"static permittivity": 6.64, "electronic permittivity": 1.98, "refractive index": 1.41, "birefringence": 0.0}, "vCPU_hours": 0.31, "longest_run": "Our DFT code, HSE06 DFPT Γ-point phonons with their ground state (5 atoms, 128 k-points): 54 s on 16 vCPUs (Intel Xeon)"}, {"method": "HSE06", "program": "our DFT code", "structure_from": "r²SCAN", "calculation": "the electrons' response", "qualified_as": {"electronic permittivity": "on the structure from r²SCAN", "refractive index": "on the structure from r²SCAN, of the electrons alone, at long wavelengths", "birefringence": "on the structure from r²SCAN, of the electrons alone, at long wavelengths; in size"}, "values": {"electronic permittivity": 1.99, "refractive index": 1.41, "birefringence": 0.0}, "vCPU_hours": 0.067, "longest_run": "Our DFT code, HSE06 single point (5 atoms, 54 k-points): 9 s on 16 vCPUs (AMD EPYC)"}, {"method": "HSE06+D3", "program": "our DFT code", "structure_from": "HSE06+D3", "calculation": "the dielectric response", "qualified_as": {"refractive index": "of the electrons alone, at long wavelengths", "birefringence": "of the electrons alone, at long wavelengths; in size"}, "values": {"static permittivity": 6.1, "electronic permittivity": 2.0, "refractive index": 1.41, "birefringence": 0.0}, "vCPU_hours": 0.51, "longest_run": "Our DFT code, HSE06+D3 DFPT Γ-point phonons with their ground state (5 atoms, 128 k-points): 94 s on 16 vCPUs (AMD EPYC)"}, {"method": "HSEsol", "program": "our DFT code", "structure_from": "HSEsol", "calculation": "the dielectric response", "qualified_as": {"refractive index": "of the electrons alone, at long wavelengths", "birefringence": "of the electrons alone, at long wavelengths; in size"}, "values": {"static permittivity": 6.53, "electronic permittivity": 2.01, "refractive index": 1.42, "birefringence": 0.0}, "vCPU_hours": 0.44, "longest_run": "Our DFT code, HSEsol DFPT Γ-point phonons with their ground state (5 atoms, 128 k-points): 83 s on 16 vCPUs (AMD EPYC)"}, {"method": "PBE0", "program": "our DFT code", "structure_from": "PBE0", "calculation": "the dielectric response", "qualified_as": {"refractive index": "of the electrons alone, at long wavelengths", "birefringence": "of the electrons alone, at long wavelengths; in size"}, "values": {"static permittivity": 6.65, "electronic permittivity": 1.98, "refractive index": 1.41, "birefringence": 0.0}, "vCPU_hours": 0.22, "longest_run": "Our DFT code, PBE0 DFPT Γ-point phonons with their ground state (5 atoms, 128 k-points): 41 s on 16 vCPUs (AMD EPYC)"}, {"method": "r²SCAN with independent particles and HSE06's gap", "program": "our DFT code", "structure_from": "r²SCAN", "calculation": "an absorption spectrum", "values": {"electronic permittivity": 1.99}, "vCPU_hours": 0.031, "longest_run": "Our DFT code, r²SCAN single point with independent-particle optics (5 atoms, 256 k-points, 19 empty bands): 6 s on 4 vCPUs (AMD EPYC)", "time_is_shared_with": ["r²SCAN with independent particles and HSE06's gap, at 589 nm", "r²SCAN with independent particles and HSE06's gap, at long wavelengths"]}, {"method": "r²SCAN with independent particles and HSE06's gap, at 589 nm", "program": "our DFT code", "structure_from": "r²SCAN", "calculation": "an absorption spectrum", "qualified_as": {"birefringence": "in size"}, "values": {"refractive index": 1.42, "birefringence": 0.0}, "vCPU_hours": 0.031, "longest_run": "Our DFT code, r²SCAN single point with independent-particle optics (5 atoms, 256 k-points, 19 empty bands): 6 s on 4 vCPUs (AMD EPYC)", "time_is_shared_with": ["r²SCAN with independent particles and HSE06's gap", "r²SCAN with independent particles and HSE06's gap, at long wavelengths"]}, {"method": "r²SCAN with independent particles and HSE06's gap, at long wavelengths", "program": "our DFT code", "structure_from": "r²SCAN", "calculation": "an absorption spectrum", "qualified_as": {"birefringence": "in size"}, "values": {"refractive index": 1.41, "birefringence": 0.0}, "vCPU_hours": 0.031, "longest_run": "Our DFT code, r²SCAN single point with independent-particle optics (5 atoms, 256 k-points, 19 empty bands): 6 s on 4 vCPUs (AMD EPYC)", "time_is_shared_with": ["r²SCAN with independent particles and HSE06's gap", "r²SCAN with independent particles and HSE06's gap, at 589 nm"]}, {"method": "r²SCAN0", "program": "our DFT code", "structure_from": "r²SCAN0", "calculation": "the dielectric response", "qualified_as": {"refractive index": "of the electrons alone, at long wavelengths", "birefringence": "of the electrons alone, at long wavelengths; in size"}, "values": {"static permittivity": 5.95, "electronic permittivity": 1.96, "refractive index": 1.4, "birefringence": 0.0}, "vCPU_hours": 0.3, "longest_run": "Our DFT code, r²SCAN0 DFPT Γ-point phonons with their ground state (5 atoms, 128 k-points): 51 s on 16 vCPUs (AMD EPYC)"}, {"method": "r²SCANh", "program": "our DFT code", "structure_from": "r²SCANh", "calculation": "the dielectric response", "qualified_as": {"refractive index": "of the electrons alone, at long wavelengths", "birefringence": "of the electrons alone, at long wavelengths; in size"}, "values": {"static permittivity": 6.07, "electronic permittivity": 2.0, "refractive index": 1.41, "birefringence": 0.0}, "vCPU_hours": 0.24, "longest_run": "Our DFT code, r²SCANh DFPT Γ-point phonons with their ground state (5 atoms, 128 k-points): 44 s on 16 vCPUs (AMD EPYC)"}], "GW and the Bethe–Salpeter equation": [{"method": "r²SCAN with independent particles and G₀W₀'s gap", "program": "our DFT code", "structure_from": "r²SCAN", "calculation": "an absorption spectrum", "values": {"electronic permittivity": 1.87}, "vCPU_hours": 1.3, "longest_run": "Our DFT code, G₀W₀@r²SCAN quasiparticle energies with their ground state (5 atoms, 2×2×2 k-mesh, 2,125 bands, 600 eV screening cutoff): 4.0 min on 16 vCPUs (AMD EPYC)", "time_is_shared_with": ["r²SCAN with independent particles and G₀W₀'s gap, at 589 nm", "r²SCAN with independent particles and G₀W₀'s gap, at long wavelengths"]}, {"method": "r²SCAN with independent particles and G₀W₀'s gap, at 589 nm", "program": "our DFT code", "structure_from": "r²SCAN", "calculation": "an absorption spectrum", "qualified_as": {"birefringence": "in size"}, "notes": ["A shift to G₀W₀'s gap, with no excitons to draw the absorption back down, tends to make the index and its dispersion too low, most where the gap is wide."], "values": {"refractive index": 1.37, "birefringence": 0.0}, "vCPU_hours": 1.3, "longest_run": "Our DFT code, G₀W₀@r²SCAN quasiparticle energies with their ground state (5 atoms, 2×2×2 k-mesh, 2,125 bands, 600 eV screening cutoff): 4.0 min on 16 vCPUs (AMD EPYC)", "time_is_shared_with": ["r²SCAN with independent particles and G₀W₀'s gap", "r²SCAN with independent particles and G₀W₀'s gap, at long wavelengths"]}, {"method": "r²SCAN with independent particles and G₀W₀'s gap, at long wavelengths", "program": "our DFT code", "structure_from": "r²SCAN", "calculation": "an absorption spectrum", "qualified_as": {"birefringence": "in size"}, "notes": ["A shift to G₀W₀'s gap, with no excitons to draw the absorption back down, tends to make the index and its dispersion too low, most where the gap is wide."], "values": {"refractive index": 1.37, "birefringence": 0.0}, "vCPU_hours": 1.3, "longest_run": "Our DFT code, G₀W₀@r²SCAN quasiparticle energies with their ground state (5 atoms, 2×2×2 k-mesh, 2,125 bands, 600 eV screening cutoff): 4.0 min on 16 vCPUs (AMD EPYC)", "time_is_shared_with": ["r²SCAN with independent particles and G₀W₀'s gap", "r²SCAN with independent particles and G₀W₀'s gap, at 589 nm"]}]}}